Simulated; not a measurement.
{"formula": "LiCaCrF6", "space_group": "P-31c", "property": "electronic permittivity and Born charges", "method": {"name": "HSE06 perturbation theory, with the ions held, on the structure from r²SCAN+U (U = 1 eV on Cr), in its magnetic order", "program": "dft", "known_error": "In our tests of HSE06 on 15 magnetic insulators, beside four in which it gave no value or didn't finish, the electronic permittivity was typically 6% from the measured one, and no crystal's mean error was much over 10%, except in two compounds of Eu, whose values were 20 and 51% too high."}, "notes": ["The indices and the reflectance, at normal incidence, hold well below the gap and above the vibrations, and the polarisability is by Clausius and Mossotti's relation. A single permittivity is a mean over directions, and the single index and the reflectance follow from the mean electronic permittivity. The principal indices are listed lowest first, and the birefringence is their spread.", "Tensors have x along a and y in the plane of a and b, and a Born tensor is that of the atom at its site's listed position, with a row for each direction of the field.", "The structure's stability wasn't tested in HSE06.", "The remaining notes are on the crystal's structure and ground state.", "In our tests on five chlorides and bromides, the gap in r²SCAN with a U was up to 1.5 eV too narrow. We have tested no fluoride, whose gap may be several eV too narrow.", "r²SCAN+U can choose the wrong magnetic order, or give one to a crystal that really has none."], "caution": "The crystal's structure or ground state is in some doubt; see the notes after the results.", "structure": {"cell": {"a": 5.085, "c": 9.791}, "sites": [["Li", "2c", "1/3", "2/3", 0.25], ["Ca", "2b", 0, 0, 0], ["Cr", "2d", "2/3", "1/3", 0.25], ["F", "12i", 0.0147, 0.3633, 0.6404]], "relaxed_in": "r²SCAN+U (U = 1 eV on Cr)", "starting_structure": "a calculated one from the Materials Project"}, "values": {"electronic_permittivity": 2.16, "refractive_index": 1.47, "principal_refractive_indices": [1.462, 1.472, 1.472], "birefringence": 0.01, "reflectance_below_the_gap": 0.036, "electronic_polarisability_Å3_per_formula_unit": 7.29, "electronic_permittivity_tensor": [[2.17, 0, 0], [0, 2.17, 0], [0, 0, 2.14]], "born_charges_e": [{"site": "Li", "mean": 1.06, "tensor": [[1.17, 0, 0], [0, 1.17, 0], [0, 0, 0.85]]}, {"site": "Ca", "mean": 2.47, "tensor": [[2.36, -0.18, 0], [0.18, 2.36, 0], [0, 0, 2.68]]}, {"site": "Cr", "mean": 3.0, "tensor": [[3.09, 0, 0], [0, 3.09, 0], [0, 0, 2.83]]}, {"site": "F", "mean": -1.09, "tensor": [[-0.92, -0.2, -0.09], [-0.18, -1.29, -0.5], [-0.07, -0.49, -1.06]]}]}, "ground_state": {"method": "r²SCAN+U", "program": "dft", "energy_above_hull_meV_per_atom": 0, "magnetic_order": "ferromagnetic", "kind_of_order_is_decided_in_this_method": false}, "notes_on_the_results": {"notes": ["The remaining notes are on the crystal's structure and ground state.", "The magnetic order is undecided, since the lowest states are too close to rank with confidence.", "The gap depends on the order: in r²SCAN+U and on the same k-points, another state, with opposed spins and no net moment, has a gap that is 0.06 eV wider."]}, "run_times": {"this_property": ["HSE06 single point (18 atoms, 12 k-points, spin-polarised): 15 s on 16 vCPUs (AMD EPYC).", "HSE06 DFPT permittivity and Born charges with their ground state (18 atoms, 12 k-points, further k-points of its own for the field's response, spin-polarised): 2.2 min on 16 vCPUs (AMD EPYC).", "Together these used 39 vCPU-minutes."]}}